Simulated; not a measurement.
{"formula": "CrTa2O5N", "space_group": "Pc", "property": "effective masses", "method": {"name": "r²SCAN+U without spin–orbit coupling or phonons, as the bare bands' conductivity masses, averaged over each edge's carriers at 300 K", "program": "The DFT code and BoltzTraP2 26.3.1"}, "notes": ["A carrier's mass is the harmonic mean over directions.", "The distance to the next band is the least at one k-point, among the states within 0.1 eV of the edge.", "The moments are held in their order, which a real crystal may have lost at 300 K. Another order, even of nearly the same energy, can halve or double a heavy mass.", "These masses can depend strongly on the U, and with the same U two codes differed by a quarter in one of our tests. Real carriers in such a crystal may hop as small polarons, which are left out.", "The remaining notes are on the crystal's structure and ground state.", "In our tests on oxides, the gap in r²SCAN with a U missed measured ones by 0.5 eV on average, and was about as often too wide as too narrow.", "r²SCAN+U can choose the wrong magnetic order, or give one to a crystal that really has none."], "caution": "Some of these results are doubtful; see the notes after them.", "structure": {"cell": {"a": 4.708, "b": 4.713, "c": 10.259, "beta": 117.1}, "sites": [["Cr", "2a", 0, 0.2506, 0], ["Ta", "2a", 0.3166, 0.2376, 0.3216], ["Ta", "2a", 0.6824, 0.2451, 0.6639], ["O", "2a", 0.0264, 0.4506, 0.8314], ["O", "2a", 0.3038, 0.0595, 0.4997], ["O", "2a", 0.3647, 0.4447, 0.1684], ["O", "2a", 0.6342, 0.0583, 0.8324], ["O", "2a", 0.6968, 0.4501, 0.5016], ["N", "2a", 0.9681, 0.0516, 0.1653]], "relaxed_in": "r²SCAN+U (U = 1 eV on Cr)", "starting_structure": "a calculated one from the Alexandria database"}, "values": {"electron_mass_mₑ": 1.4, "electron_masses_by_direction_mₑ": {"at 7° from the normal to the ab plane": 1.0, "along b": 1.6, "at 7° from a": 1.7}, "electron_density_of_states_mass_mₑ": 1.4, "effective_density_of_conduction_states_at_300_K_per_cm3": 4.2e+19, "distance_to_the_next_conduction_band_of_its_spin_eV": 0.02, "hole_mass_mₑ": 11, "hole_masses_by_direction_mₑ": {"along b": 7.5, "at 7° from the normal to the ab plane": 12, "at 7° from a": 18}, "hole_density_of_states_mass_mₑ": 8.8, "effective_density_of_valence_states_at_300_K_per_cm3": 6.5e+20, "distance_to_the_next_valence_band_of_its_spin_eV": 0.0}, "ground_state": {"method": "r²SCAN+U", "program": "dft", "energy_above_hull_meV_per_atom": 48, "magnetic_order": "antiferromagnetic"}, "notes_on_the_results": {"notes": ["The magnetic cell is twice as large as the crystal's primitive cell. That folds the bands, so the next band can be the same one, brought from another wavevector.", "The remaining notes are on the crystal's structure and ground state.", "Another structure of this formula, one from the Materials Project in space group Pmn2_1, lies 6 meV per atom below the crystal."], "on_the_method": {"known_error": "We have no test on magnets or on bands as narrow as its holes', whose masses depend strongly on the functional and the U, and whose real carriers often hop as small polarons."}}, "run_times": {"this_property": ["r²SCAN+U single point with band energies, 5 runs (36 atoms, 96 k-points, spin-polarised): from 93 s (bands at 46 k-points) to 9.1 min (bands at 284 k-points) on 16 vCPUs, summing to 29 min.", "BoltzTraP2, band interpolation and Boltzmann transport (36 atoms, 20 bands, 568 irreducible k-points): 9 s on 4 vCPUs (AMD EPYC).", "Together these used 7.8 vCPU-hours."]}}